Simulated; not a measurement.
{"formula": "AgGaO2", "space_group": "R-3m", "property": "quasiparticle band gap", "method": {"name": "G₀W₀ from r²SCAN with the DFT code's correction for the incomplete basis, without phonons or spin–orbit coupling, but for the values that name the coupling", "program": "The DFT code, with the basis correction from", "known_error": "In our tests on 29 compounds of Ag, G₀W₀ from r²SCAN with the basis correction and the self-energy's diagonal alone missed 16 measured band gaps by 0.2 eV on average (by 7% in the median) and by 0.4 at worst, and was too wide in 4 and too narrow in 12. It lay from 0.27 eV below to 0.70 eV above the 13 measured optical gaps, which excitons can lower, and differed from them by 9% in the median. Spin–orbit coupling was included in those tests."}, "notes": ["For the gap with spin–orbit coupling, each band edge is moved as the coupling moves it in r²SCAN.", "Excitons absorb light below this gap: by some tens of meV in a covalent semiconductor, by up to several tenths of an eV in an oxide, and by 1 to 4 eV where molecular ions or separate groups, such as NO₂⁻ or VO₄³⁻, hold them.", "Coordinates of k are in the reciprocal axes of the conventional cell."], "values": {"band_gap_eV": 2.32, "gap_type": "indirect", "valence_top_at": "zone-boundary point k = (0, 0.5, 1)", "conduction_bottom_at": "Γ", "least_direct_gap_eV": 3.64, "least_direct_gap_at": "Γ", "numerical_error_eV": 0.25, "quasiparticle_weight_at_valence_top": 0.76, "quasiparticle_weight_at_conduction_bottom": 0.8, "gap_between_the_same_states_in_r²SCAN_eV": 1.1, "gap_between_the_same_states_with_bare_exchange_eV": 8.8, "band_gap_with_spin_orbit_eV": 2.31, "least_direct_gap_with_spin_orbit_eV": 3.6}, "measured": ["Measured on AgGaO2 (β, cristobalite structure, Pna21): band gap 2.18 eV.", "Measured: band gap 2.38 eV (α, delafossite).", "Measured on GaAgO2 (Pna21): band gap 2.19 eV (powder).", "Measured: optical gap 2.4 eV (powder, optical onset)."], "structure": {"cell": {"a": 2.984, "c": 18.626}, "sites": [["Ag", "3a", 0, 0, 0], ["Ga", "3b", 0, 0, 0.5], ["O", "6c", 0, 0, 0.1128]], "relaxed_in": "r²SCAN", "starting_structure": "a calculated one from the Open Quantum Materials Database"}, "ground_state": {"method": "r²SCAN", "program": "dft", "energy_above_hull_meV_per_atom": 0, "band_gap_eV": 1.1, "magnetic_order": "none"}, "notes_on_the_results": {"notes": ["On 400 k-points, with the screening and the empty bands cut off at 100 eV, G₀W₀'s gap is an unconverged 1.95 eV between the final edge states. Extrapolating the mesh, from 256 and 400 points, changes that by −0.01 eV. The DFT code's own correction for the incomplete basis, taken from two further runs on that finer mesh, one without it and one with it and with the program's own choice of bands and screening cutoff, changes it by +0.37 eV. The numerical error is about ±0.25 eV, mostly from the basis. The basis's share of that error isn't measured for this crystal, but is taken as 40% of the correction, and at least 0.25 eV.", "G₀W₀ more than doubles r²SCAN's gap, so it depends more than usual on that start. In our tests on 14 such crystals (with an extrapolated basis), a start from HSE06 gave 0.1 to 1.3 eV more, with a median of 0.45.", "The compact d levels of Ag converge very slowly with the basis in GW, so where they form a band edge, the gap rests on the DFT code's correction for that basis, and may be off by a few tenths of an eV.", "Spin–orbit coupling changes r²SCAN's gap by under 0.02 eV.", "As is usual, this G₀W₀ takes only the self-energy's diagonal, and linearises the quasiparticle equation. The weights Z are from the runs without the basis correction.", "The DFT code gives the quasiparticle levels and their correction for the basis, and our own scripts extrapolate them in k-points and interpolate them onto a denser mesh of k-points."]}, "run_times": {"this_property": ["G₀W₀@r²SCAN quasiparticle energies with their ground state (4 atoms, 256 k-points, 131 bands, 100 eV screening cutoff): 2.5 min on 4 vCPUs (AMD EPYC).", "G₀W₀@r²SCAN quasiparticle energies with their ground state (4 atoms, 400 k-points, 131 bands, 100 eV screening cutoff): 3.8 min on 16 vCPUs (Intel Xeon).", "r²SCAN single point with band energies (4 atoms, 256 k-points, bands at 75 k-points): 3 s on 4 vCPUs (AMD EPYC).", "G₀W₀@r²SCAN quasiparticle energies without the basis correction, with their ground state (4 atoms, 400 k-points, 131 bands, 100 eV screening cutoff): 67 s on 4 vCPUs (Intel Xeon).", "G₀W₀@r²SCAN quasiparticle energies with the basis correction, with their ground state (4 atoms, 400 k-points, 100 bands, 100 eV screening cutoff): 65 s on 4 vCPUs (Intel Xeon).", "r²SCAN+SOC single point with band energies (4 atoms, 256 k-points, with a search for the band edges): 17 s on 4 vCPUs (AMD EPYC).", "Together these used 81 vCPU-minutes."]}}